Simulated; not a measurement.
{"fragment": "BCl", "formula": "BCl", "face": "Mo(321)", "about": "Part of a network of reactions for the thermal atomic layer deposition of Mo on itself. The slab was cut from the crystal at rev-vdW-DF2's lattice (a = 3.149 Å), and is 8.2 Å thick, with its lowest 45% of atoms held. It has narrow (110) terraces, between close-packed steps. In rev-vdW-DF2's tests of this slab with Cl, CO and an adatom, a finer k-mesh than the energies' moved an energy of adsorption by up to 0.02 eV (0.9%), a wider cell (where the site was the same) by 0.010 eV (0.5%), and more held layers by 0.007 eV (0.4%), where the percentages are of those energies' mean size.", "method": "Plane-wave PAW DFT. rev-vdW-DF2 made the structures and vibrations, from starts that learned potentials proposed, and r²SCAN+rVV10, optB88-vdW and RPBE are single points on those structures. optB88-vdW is close kin to rev-vdW-DF2, so their agreement shows little, and RPBE has no dispersion, so it binds large fragments too weakly. A star marks what is adsorbed. Each fragment is alone in its cell on a clean face, where a film that grows is crowded and rough. Energies are electronic, with no zero-point energy unless they say so. The slab is Mo66, with its lowest 30 atoms held, in a cell of 1.11 nm² by 22.5 Å, with a dipole correction. Its k-mesh is 2×2 shifted for structures and 3×3 for energies, which are extrapolated from a Gaussian smearing of 0.2 eV. Each energy had a search for lower electronic states. rev-vdW-DF2's also tested for a magnet, and the other methods have spin only where it found one. Free molecules and solids were relaxed in rev-vdW-DF2 too, in cells and meshes of their own, and each method has one cutoff for them and the slab. Atoms count as bonded within 1.22 times the sum of their covalent radii plus 0.1 Å, and hollows of different stacking aren't told apart. Wavenumbers are with the slab held still, so by the reduced mass the stretch of a bond to one of its atoms is too low, by up to about half where that atom is much the lighter.", "search": "The learned potential PET-MAD relaxed 40 starts, which were made by docking it at random sites. It then tried 16 changes to the lowest. Another learned potential relaxed 48 more starts. DFT relaxed 5 of the proposed structures.", "known_errors": ["Against 9 binding energies of H, O and small molecules on Ru, Rh and Ir, derived from measurements, the mean absolute error was 0.33 eV (29% of the mean size) in rev-vdW-DF2, 0.49 (43%) in r²SCAN+rVV10, 0.33 (29%) in optB88-vdW and 0.29 (25%) in RPBE. In rev-vdW-DF2, all of them were too strong. RPBE's error is mostly that of NH₃ and two alkanes, which it binds too weakly or not at all. In rev-vdW-DF2, 7 differences between them of over 0.2 eV (0.61 on average) were 25% off, and 100% had the right sign. So rev-vdW-DF2 missed our pass mark (0.2 eV and 25%, with differences under 50% off and 85% right in sign). Trends between faces are barely tested. No measured case had a halogen, a precursor or a large ligand, or was on Mo or a compound.", "A random 75 early fragments were searched again, about three times as hard and from another seed. In rev-vdW-DF2 that found a state over 0.1 eV lower (3% of a mean formation energy) in 6 of them, by at most 0.8 eV. The larger ones among them had had about 50 to 65 starts on PET-MAD, where later ones have 112."], "formation_energy_eV": {"reaction": "BH3(g) + HCl(g) → BCl* + 2 H2(g)", "rev-vdW-DF2": -3.0, "r²SCAN+rVV10": -3.18, "optB88-vdW": -2.85, "RPBE": -2.37, "range": "0.81 eV, 28% of their mean size (0.33 eV without RPBE)", "signs": "agree"}, "in_rev-vdW-DF2": {"bonded": "B to 4 Mo; Cl to 1 Mo", "bonds_to_the_slab_Å": {"B1–Mo(s)": [2.2, 2.24, 2.42, 2.5], "Cl2–Mo(s)": [2.55]}, "own_bonds_Å": {"B1–Cl2": 1.93}, "bader_charge_e": -0.87, "bader_charges_e": {"B1": -0.21, "Cl2": -0.66}, "work_function_eV": {"clean": 4.45, "with_it": 4.47}, "d_band_centre_of_the_bonded_atoms_when_clean_eV": -0.2, "largest_move_of_a_slab_atom_Å": 0.13, "wavenumbers_cm-1": "55 133 224 266 402 583", "poses_and_their_eV_above_it_on_the_structures_mesh": [["B to 4 Mo; Cl to 1 Mo", 0.0], ["B to 4 Mo; Cl to 1 Mo", 0.22]], "structure_Å": "B1 0.00 0.00 0.26; Cl2 -0.76 -0.56 1.94; Mo(s) -1.17 0.38 -1.56; Mo(s) 0.91 -1.51 -1.40; Mo(s) 1.83 0.89 -0.68; Mo(s) -1.05 -2.26 0.07"}, "doubts": ["Some of these results are doubtful; see the notes after them."], "notes_on_the_results": {"doubts": ["In DFT 1 of its 5 starts didn't stay whole, and the lowest of those became B* + Cl*, so this minimum may be a high and short-lived one, whose energy is no guide to how strongly the face binds it."]}, "run_times": ["a search for a fragment's poses with the learned potential PET-MAD (68 atoms): 118 s on 16 vCPUs (Intel Xeon).", "relaxations with a learned potential, and not DFT (68 atoms): 5 s on one shared H100.", "rev-vdW-DF2 relaxation of a slab, 6 runs (66 to 68 atoms): 29 to 203 s each on 16 vCPUs (AMD EPYC, Intel Xeon).", "rev-vdW-DF2 single point on a slab, with a search for lower electronic states, 3 runs (66 to 68 atoms): 15 to 982 s each on 16 vCPUs (AMD EPYC, Intel Xeon).", "r²SCAN+rVV10 single point on a slab, with a search for lower electronic states, 2 runs (66 to 68 atoms): 109 to 201 s each on 16 vCPUs (AMD EPYC, Intel Xeon).", "optB88-vdW single point on a slab, with a search for lower electronic states, 2 runs (66 to 68 atoms): 31 to 70 s each on 16 vCPUs (AMD EPYC).", "RPBE single point on a slab, with a search for lower electronic states, 2 runs (66 to 68 atoms): 29 to 41 s each on 16 vCPUs (AMD EPYC).", "rev-vdW-DF2 force constants of an adsorbate by finite differences in the DFT code (68 atoms): 164 s on 16 vCPUs (AMD EPYC)."]}